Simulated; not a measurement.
{"formula": "CoAsS", "space_group": "Pmn2_1", "property": "infrared spectrum", "method": {"name": "r²SCAN, from the harmonic vibrations at Γ and the Born charges", "program": "dft", "known_error": "In our tests of r²SCAN on 200 measured infrared and Raman lines of 41 crystals, half of the frequencies were within 1.6% and nine in ten within 7%, soft ones worst, but no intensity was compared with a measurement."}, "notes": ["By symmetry, the optical modes are 3A2, seen in Raman spectra alone; and 5A1 + 2B1 + 5B2, seen in both Raman and infrared spectra.", "Only a few kinds of bond are examined in naming a mode's motion, so it may also stretch others.", "The lines are at their harmonic, transverse frequencies. Stability away from Γ wasn't calculated. Intensities are areas, averaged over directions and for a mole of the formula as it's written. A relative one has the largest as 100, and is null where symmetry forbids the line. Brackets give the direction of the field that is absorbed. Only the main shares of the kinetic energy are given."], "caution": "Some of these results are doubtful; see the notes after them.", "values": {"infrared_active_lines": 12, "strongest_line_cm-1": null}, "structure": {"cell": {"a": 3.467, "b": 4.585, "c": 5.546}, "sites": [["Co", "2a", 0, 0.2388, 0], ["As", "2a", 0, 0.4585, 0.3758], ["S", "2a", 0, 0.0512, 0.6258]], "relaxed_in": "r²SCAN", "starting_structure": "a measured one from the Crystallography Open Database"}, "ground_state": {"method": "r²SCAN", "program": "dft", "energy_above_hull_meV_per_atom": 0, "magnetic_order": "none"}, "notes_on_the_results": {"notes": ["In r²SCAN the gap is only 0.09 eV, under our limit of 0.1 eV, below which the response to a field may not be converged. So the spectrum's numbers are only as calculated, and none but the number of lines counts as a value.", "The Born charges, as means over directions and each element's atoms, are −2.98 for Co, 2.83 for As and 0.14 for S. A line's dipole needn't follow from the mean Born charges, since their principal values run from −3.65 to −2.37 for Co, from 2.46 to 3.53 for As and from −0.18 to 0.69 for S.", "The remaining notes are on the crystal's structure and ground state.", "The crystal's relaxation began in space group P2_1 with 6 atoms in the primitive cell, and ended within 0.03 Å of the higher symmetry of space group Pmn2_1.", "In r²SCAN, a gap as narrow as this crystal's is often half the real one, or less."]}, "run_times": {"this_property": ["r²SCAN DFPT Γ-point phonons, permittivity and Born charges with their ground state (6 atoms, 240 k-points, further k-points of its own for the field's response): 31 s on 16 vCPUs (AMD EPYC)."]}}